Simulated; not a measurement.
{"molecule": "HfH3(SH)", "what": "How trihydrido(sulfanyl)hafnium ionises, takes up an electron and breaks into ions, in the gas", "formula": "H4HfS", "ligands": {"SH": "sulfanyl"}, "about": "Each species is calculated as one molecule in vacuum, in its lowest form found. Molecules are chosen to fill series, and some have never been made.", "series": ["The ions of MH3(SH), in the gas", "The ions of HfH3X, in the gas", "The ions of HfH₄₋ₙ(SH)ₙ, in the gas", "Ions by the loss of H from MH3(SH), in the gas", "Ions by the loss of H from HfH3X, in the gas", "Ions by the loss of SH from MH3(SH), in the gas", "Ions by the loss of X from HfH3X, in the gas"], "method": {"program": "PySCF 2.15.1, with density fitting. Our own code converges most of its orbitals, by direct minimisation, moves the atoms, and does some of its sums in a faster order.", "structures": "Relaxed in ωB97X-D3(BJ) and def2-TZVP (def2-SVP on C and H past 12 atoms), with core potentials beyond Kr, and with diffuse s and p functions for an anion. Differences of its forces gave the harmonic vibrations. Hirshfeld's charges and spins rest on spherical, spin-restricted Hartree–Fock atoms in their ground configurations, with fractional fillings.", "search": "A neutral's shapes, conformers and spins were searched with the learned potential OrbMol-v2, and then with DFT. Each ion was relaxed in its likely spins, first in def2-SVP, from the neutral's structure, from forms that the potential proposed and, with up to 8 atoms, from stretched and bent ones. It's the lowest form that any start reached, even if its bonds changed. Other isomers weren't searched for, and may lie lower. For HfH3(SH)⁺, a low form with other bonds that the search had passed over was then tried in ωB97M-V. Whatever its spin, such a further form is given only if, with the shared terms, it's over 0.05 eV below the first in ωB97M-V, and below it in another functional too.", "energies": "Differences of single points on those structures, with all electrons and scalar relativity (X2C), in x2c-TZVPPall with diffuse s, p and d functions (on H, x2c-TZVPall with a diffuse s). Each electronic state is the lowest found in ωB97X-D3(BJ), and the other methods start from it. Open shells are unrestricted, and so is a singlet where that was found to lower it. The main method is ωB97M-V, whose VV10 term is added after convergence, and B2GP-PLYP is a double hybrid. Each species has the spin that is lowest in ωB97M-V, unless all three other functionals put another lower. PBE0, and r²SCAN more so, tend to spread a hole or an extra electron too widely, which makes such ions too stable. An anion counts only if it holds its electron, in ωB97M-V and at its own structure, since the energy of one that doesn't depends on the basis.", "CCSD(T)": "On BHandHLYP's determinant of the same state, in x2c-QZVPPall with diffuse s to f functions (on H, x2c-TZVPPall with diffuse s and p). The empty orbitals are cut to the natural ones with fillings over about 10⁻⁴, and MP2 adds the rest. The valence is correlated, with the outer core of groups 1 to 12 and the filled d shell of groups 13 and 14. It isn't extrapolated to a complete basis.", "shared_terms": "Every method's value includes the same spin–orbit shift, from two-component X2C with Boettger's screening, in a split-valence basis, with 30% exact and 70% non-collinear Slater exchange, whose spin part is scaled where a transition metal's spin would otherwise change. In tests that scaling itself lowered a state by up to 0.14 eV (2% of an ionisation energy), and which states had it isn't recorded. The shift can also miss much of a degenerate level's lowering, which matters most in small radicals of heavy metals. Adiabatic values and thresholds are for 0 K, with the same unscaled zero-point energies. Vertical ones have none. An affinity is positive where the anion lies below the neutral.", "neutrals_whose_search_was_refined_in_PBE0-D3(BJ)_in_dft": ["HfH3(SH)", "HfH3", "SH"]}, "checks_against_measurements": ["On 24 measured vertical ionisation energies of transition metals' compounds (d⁰ and d¹⁰ halides and oxides, metallocenes and two carbonyls), ωB97M-V is off by a mean of 0.22 eV (2.3%), which passes the limit of 5% that was set beforehand, as do its trends. It had no case like this one, so this counts as unchecked.", "On 23 measured adiabatic ionisation energies of transition metals' compounds (small oxides, carbonyls, Cp compounds and three monofluorides), ωB97M-V is off by a mean of 0.22 eV (2.9%), which passes the limit of 5% that was set beforehand, as do its trends. It had no case like this one, so this counts as unchecked.", "On 36 measured adiabatic electron affinities of transition metals' compounds (mostly oxides and carbonyls, with only two halides), ωB97M-V is off by a mean of 0.20 eV (9.8%), which passes the limit of 12% that was set beforehand, as do its trends. It had no case like this one, so this counts as unchecked.", "On 14 measured vertical detachment energies (two thirds of them of metal halides' closed-shell anions), ωB97M-V is off by a mean of 0.13 eV (2.7%), but that is too few to judge. It gave no value for 1 more. Its mean signed error is -2.0%, and its largest is 0.22 eV. Its differences between related molecules are 17% off, and 5 of the 5 that are clearly not zero have the right sign. The other methods' mean errors are PBE0-D3(BJ) 11.1% on 14, r²SCAN-D4 15.0% on 14, B2GP-PLYP-D3(BJ) 5.4% on 14, CCSD(T) 1.2% on 14.", "On 16 measured thresholds of dissociative ionisation (of halomethanes, three hydrides and three carbonyls), ωB97M-V is off by a mean of 0.25 eV (2.1%), which passes the limit of 3% that was set beforehand, as do its trends. It had no case like this one, so this counts as unchecked.", "Vertical affinities and the other thresholds have no check of their own."], "check_of_the_search": "120 of these molecules, of up to 25 atoms, were drawn at random and calculated again from other starts, with twice the search. Of 63 main-group ones, 59 kept their ionisation energies and adiabatic affinity within 0.05 eV (about 0.5% of an ionisation energy), and in 1 a value changed by over 0.2 eV or only one search found the ion. Of 57 with a transition metal, 54 kept their ionisation energies and adiabatic affinity within 0.05 eV (about 0.5% of an ionisation energy), and in none a value changed by over 0.2 eV or only one search found the ion.", "check_in_a_second_code": "Psi4 1.11 repeated ωB97M-V's single points for 56 small molecules drawn at random, from its own first guess and with no search for the electronic state. Of 99 adiabatic ionisation energies and affinities, 88 agree within 0.02 eV (about 0.2% of an ionisation energy, or 1% of an affinity), and 9 differ by over 0.1 eV. In 8 of those Psi4's total energies are the higher, as they would be if it stopped in a higher state. The median difference is 0.3 meV. ", "doubts": ["Some of these results are doubtful; see the notes after them."], "ionisation": {"vertical_ionisation_energy": {"eV": {"ωB97M-V": 10.49, "PBE0-D3(BJ)": 10.18, "r²SCAN-D4": 10.03, "B2GP-PLYP-D3(BJ)": 10.46, "CCSD(T)": 10.53}, "agreement": "They agree on its sign, and span 0.50 eV (5% of ωB97M-V's).", "of_which_eV": {"spin–orbit": 0.0}}, "adiabatic_ionisation_energy": {"the_ion_is": "rearranged", "eV": {"ωB97M-V": 8.91, "PBE0-D3(BJ)": 8.69, "r²SCAN-D4": 8.67, "B2GP-PLYP-D3(BJ)": 8.82, "CCSD(T)": 8.87}, "agreement": "They agree on its sign, and span 0.24 eV (3% of ωB97M-V's).", "of_which_eV": {"zero-point": 0.09, "spin–orbit": 0.01}}, "the_ion's_relaxation_from_the_neutral's_structure_in_ωB97M-V_eV": -1.68, "the_orbital_that_is_emptied_in_ωB97M-V": {"percent_on": {"S 3p": 81, "H 1s": 11, "Hf 5d": 6}, "rms_radius_Å": 1.6, "without_that_electron_it_is_a": "doublet"}, "notes": ["HfH3(SH)⁺ has 1 new H–H contact at a bonding distance (0.80 Å).", "A spectrum is unlikely to show the adiabatic value, since that form is so unlike the neutral, and a barrier may lie between them.", "In the search's def2-SVP, the lowest form with the neutral's bonds is a doublet 1.0 eV higher, which may not be a minimum."]}, "attachment": {"vertical_electron_affinity": {"eV": {"ωB97M-V": 0.44, "PBE0-D3(BJ)": 0.46, "r²SCAN-D4": 0.5, "B2GP-PLYP-D3(BJ)": 0.31, "CCSD(T)": 0.36}, "agreement": "They agree on its sign, and span 0.19 eV (43% of ωB97M-V's).", "of_which_eV": {"spin–orbit": 0.05}}, "adiabatic_electron_affinity": {"eV": {"ωB97M-V": 0.76, "PBE0-D3(BJ)": 0.79, "r²SCAN-D4": 0.84, "B2GP-PLYP-D3(BJ)": 0.67, "CCSD(T)": 0.74}, "agreement": "They agree on its sign, and span 0.17 eV (22% of ωB97M-V's).", "of_which_eV": {"zero-point": 0.08, "spin–orbit": -0.01}}, "anion's_vertical_detachment_energy": {"eV": {"ωB97M-V": 1.12, "PBE0-D3(BJ)": 1.14, "r²SCAN-D4": 1.21, "B2GP-PLYP-D3(BJ)": 1.01, "CCSD(T)": 1.04}, "agreement": "They agree on its sign, and span 0.20 eV (18% of ωB97M-V's).", "of_which_eV": {"spin–orbit": 0.01}}, "the_ion's_relaxation_from_the_neutral's_structure_in_ωB97M-V_eV": -0.29, "the_extra_electron's_orbital_in_the_relaxed_anion_in_ωB97M-V": {"percent_on": {"Hf 5d": 85, "H 1s": 4, "beyond the free atoms' filled and partly filled shells": 6}, "rms_radius_Å": 1.7, "without_that_electron_it_is_a": "singlet"}}, "breaking": {"a_threshold_is": "The least energy that an electron has to bring, for two parts at rest in their lowest forms. An ion can appear later than that, since no barrier or rate of breaking is calculated, and attachment happens only at the molecule's resonances, which aren't calculated either. A negative threshold means that the step gives out energy. To break a bond into neutrals or an ion pair, an electron usually has to excite the molecule first, which can take several eV more than the energy given. Only the breaks that are listed were calculated, and another, such as one within a ligand or the loss of H2 or HX, may need less.", "breaks": [{"parts": [{"species": "HfH2(SH)", "name": "dihydrido(sulfanyl)hafnium", "spins": {"HfH2(SH)": "doublet", "HfH2(SH)⁺": "singlet", "HfH2(SH)⁻": "singlet"}, "in_ωB97M-V_eV": {"adiabatic ionisation energy": 7.12, "adiabatic electron affinity, to HfH2(SH)⁻ (rearranged)": 3.39}, "notes": ["HfH2(SH)⁻ has 1 stretched or broken S–H bond (3.45 Å) and 1 new Hf–H contact at a bonding distance (1.91 Å).", "In the search's def2-SVP, the lowest form with the neutral's bonds is a triplet 2.8 eV higher, which may not be a minimum."]}, {"species": "H", "name": "hydrogen atom", "spins": {"H": "doublet", "H⁺": "singlet", "H⁻": "singlet"}, "in_ωB97M-V_eV": {"adiabatic ionisation energy": 13.45, "adiabatic electron affinity": 0.76}}], "thresholds": [{"bond dissociation energy at 0 K": "HfH3(SH) → HfH2(SH) + H", "eV": {"ωB97M-V": 3.37, "PBE0-D3(BJ)": 3.21, "r²SCAN-D4": 3.24, "B2GP-PLYP-D3(BJ)": 3.28, "CCSD(T)": 3.35}, "agreement": "They agree on its sign, and span 0.16 eV (5% of ωB97M-V's).", "of_which_eV": {"zero-point": -0.23, "spin–orbit": 0.0}}, {"dissociative ionisation": "e⁻ + HfH3(SH) → HfH2(SH)⁺ + H + 2 e⁻", "eV": {"ωB97M-V": 10.5, "PBE0-D3(BJ)": 10.33, "r²SCAN-D4": 10.42, "B2GP-PLYP-D3(BJ)": 10.39, "CCSD(T)": 10.49}, "agreement": "They agree on its sign, and span 0.17 eV (2% of ωB97M-V's).", "of_which_eV": {"zero-point": -0.16, "spin–orbit": 0.0}, "dissociation_energy_of_HfH3(SH)⁺_into_these_in_ωB97M-V_eV": 1.59}, {"dissociative ionisation": "e⁻ + HfH3(SH) → HfH2(SH) + H⁺ + 2 e⁻", "eV": {"ωB97M-V": 16.83, "PBE0-D3(BJ)": 16.85, "r²SCAN-D4": 16.85, "B2GP-PLYP-D3(BJ)": 16.86, "CCSD(T)": 16.95}, "agreement": "They agree on its sign, and span 0.12 eV (1% of ωB97M-V's).", "of_which_eV": {"zero-point": -0.23, "spin–orbit": 0.0}, "dissociation_energy_of_HfH3(SH)⁺_into_these_in_ωB97M-V_eV": 7.91}, {"dissociative attachment": "e⁻ + HfH3(SH) → HfH2(SH)⁻ (rearranged) + H", "eV": {"ωB97M-V": -0.01, "PBE0-D3(BJ)": -0.07, "r²SCAN-D4": -0.11, "B2GP-PLYP-D3(BJ)": -0.14, "CCSD(T)": -0.13}, "agreement": "They leave its sign open, as one is within 0.05 eV of zero, and span 0.13 eV.", "of_which_eV": {"zero-point": -0.23, "spin–orbit": 0.01}, "dissociation_energy_of_HfH3(SH)⁻_into_these_in_ωB97M-V_eV": 0.74}, {"dissociative attachment": "e⁻ + HfH3(SH) → HfH2(SH) + H⁻", "eV": {"ωB97M-V": 2.61, "PBE0-D3(BJ)": 2.63, "r²SCAN-D4": 2.56, "B2GP-PLYP-D3(BJ)": 2.78, "CCSD(T)": 2.63}, "agreement": "They agree on its sign, and span 0.22 eV (8% of ωB97M-V's).", "of_which_eV": {"zero-point": -0.23, "spin–orbit": 0.0}, "dissociation_energy_of_HfH3(SH)⁻_into_these_in_ωB97M-V_eV": 3.37}, {"ion pair": "e⁻ + HfH3(SH) → HfH2(SH)⁺ + H⁻ + e⁻", "eV": {"ωB97M-V": 9.73, "PBE0-D3(BJ)": 9.75, "r²SCAN-D4": 9.74, "B2GP-PLYP-D3(BJ)": 9.88, "CCSD(T)": 9.77}, "agreement": "They agree on its sign, and span 0.15 eV (2% of ωB97M-V's).", "of_which_eV": {"zero-point": -0.16, "spin–orbit": 0.0}}]}, {"parts": [{"species": "HfH3", "name": "hafnium trihydride", "spins": {"HfH3": "doublet", "HfH3⁺": "singlet", "HfH3⁻": "singlet"}, "in_ωB97M-V_eV": {"adiabatic ionisation energy": 7.31, "adiabatic electron affinity": 0.44}}, {"species": "SH", "name": "sulfanyl radical", "spins": {"SH": "doublet", "SH⁺": "triplet", "SH⁻": "singlet"}, "in_ωB97M-V_eV": {"adiabatic ionisation energy": 10.39, "adiabatic electron affinity": 2.27}}], "thresholds": [{"bond dissociation energy at 0 K": "HfH3(SH) → HfH3 + SH", "eV": {"ωB97M-V": 4.33, "PBE0-D3(BJ)": 4.28, "r²SCAN-D4": 4.29, "B2GP-PLYP-D3(BJ)": 4.37, "CCSD(T)": 4.34}, "agreement": "They agree on its sign, and span 0.09 eV (2% of ωB97M-V's).", "of_which_eV": {"zero-point": -0.15, "spin–orbit": -0.02}}, {"dissociative ionisation": "e⁻ + HfH3(SH) → HfH3⁺ + SH + 2 e⁻", "eV": {"ωB97M-V": 11.64, "PBE0-D3(BJ)": 11.63, "r²SCAN-D4": 11.74, "B2GP-PLYP-D3(BJ)": 11.69, "CCSD(T)": 11.65}, "agreement": "They agree on its sign, and span 0.11 eV (1% of ωB97M-V's).", "of_which_eV": {"zero-point": -0.08, "spin–orbit": -0.01}, "dissociation_energy_of_HfH3(SH)⁺_into_these_in_ωB97M-V_eV": 2.73}, {"dissociative ionisation": "e⁻ + HfH3(SH) → HfH3 + SH⁺ + 2 e⁻", "eV": {"ωB97M-V": 14.72, "PBE0-D3(BJ)": 14.64, "r²SCAN-D4": 14.66, "B2GP-PLYP-D3(BJ)": 14.66, "CCSD(T)": 14.68}, "agreement": "They agree on its sign, and span 0.08 eV (1% of ωB97M-V's).", "of_which_eV": {"zero-point": -0.16, "spin–orbit": 0.0}, "dissociation_energy_of_HfH3(SH)⁺_into_these_in_ωB97M-V_eV": 5.81}, {"dissociative attachment": "e⁻ + HfH3(SH) → HfH3⁻ + SH", "eV": {"ωB97M-V": 3.89, "PBE0-D3(BJ)": 3.77, "r²SCAN-D4": 3.68, "B2GP-PLYP-D3(BJ)": 3.88, "CCSD(T)": 3.7}, "agreement": "They agree on its sign, and span 0.21 eV (5% of ωB97M-V's).", "of_which_eV": {"zero-point": -0.24, "spin–orbit": -0.09}, "dissociation_energy_of_HfH3(SH)⁻_into_these_in_ωB97M-V_eV": 4.65}, {"dissociative attachment": "e⁻ + HfH3(SH) → HfH3 + SH⁻", "eV": {"ωB97M-V": 2.07, "PBE0-D3(BJ)": 2.09, "r²SCAN-D4": 2.08, "B2GP-PLYP-D3(BJ)": 2.2, "CCSD(T)": 2.09}, "agreement": "They agree on its sign, and span 0.13 eV (6% of ωB97M-V's).", "of_which_eV": {"zero-point": -0.15, "spin–orbit": 0.0}, "dissociation_energy_of_HfH3(SH)⁻_into_these_in_ωB97M-V_eV": 2.82}, {"ion pair": "e⁻ + HfH3(SH) → HfH3⁺ + SH⁻ + e⁻", "eV": {"ωB97M-V": 9.37, "PBE0-D3(BJ)": 9.44, "r²SCAN-D4": 9.53, "B2GP-PLYP-D3(BJ)": 9.51, "CCSD(T)": 9.4}, "agreement": "They agree on its sign, and span 0.16 eV (2% of ωB97M-V's).", "of_which_eV": {"zero-point": -0.08, "spin–orbit": 0.01}}]}], "notes": ["In ωB97M-V the lowest dissociative ionisation here is e⁻ + HfH3(SH) → HfH2(SH)⁺ + H + 2 e⁻, at 10.50 eV. It's the lowest in the other methods too.", "In ωB97M-V the lowest dissociative attachment here is e⁻ + HfH3(SH) → HfH2(SH)⁻ (rearranged) + H, at -0.01 eV. It's the lowest in the other methods too.", "Of the thresholds given, the lowest whose ion keeps its own bonds is e⁻ + HfH3(SH) → HfH3 + SH⁻, at 2.07 eV."]}, "structures": [{"species": "HfH3(SH)", "spin": "singlet", "in_ωB97X-D3(BJ)": {"parts": [{"part": "Hf", "count": 1, "Hirshfeld_charge_e": 0.68}, {"part": "H", "count": 3, "distances_Å": {"Hf–H": 1.849}, "Hirshfeld_charge_e": -0.18}, {"part": "SH", "count": 1, "distances_Å": {"Hf–S": 2.404}, "Hirshfeld_charge_e": -0.12}], "angles_degrees": {"H–Hf–H": [109, 110], "H–Hf–S": [108, 110]}, "zero_point_energy_eV": 0.71, "harmonic_wavenumbers_cm⁻¹": "132 306 358 369 515 592 630 640 1726 1728 1779 2677", "atoms_Å": "Hf 0.000 0.000 0.000; H 0.182 -1.635 -0.845; H -1.666 0.693 -0.403; H 1.331 1.160 -0.554; S 0.220 -0.278 2.377; H 1.255 0.582 2.261"}}, {"species": "HfH3(SH)⁺", "spin": "doublet", "⟨S²⟩_in_ωB97M-V": 0.75, "starts_relaxed": {"by the learned potential": 24, "by DFT": 9}, "in_ωB97X-D3(BJ)": {"parts": [{"part": "Hf", "count": 1, "Hirshfeld_charge_e": 0.94, "Hirshfeld_spin": 0.86}, {"part": "H", "count": 1, "distances_Å": {"Hf–H": 1.794}, "Hirshfeld_charge_e": -0.12, "Hirshfeld_spin": 0.02}, {"part": "H", "count": 1, "distances_Å": {"Hf–H": 2.072}, "Hirshfeld_charge_e": 0.06, "Hirshfeld_spin": 0.05}, {"part": "H", "count": 1, "distances_Å": {"Hf–H": 2.066}, "Hirshfeld_charge_e": 0.08, "Hirshfeld_spin": 0.05}, {"part": "SH", "count": 1, "distances_Å": {"Hf–S": 2.323}, "Hirshfeld_charge_e": 0.05, "Hirshfeld_spin": 0.02}], "angles_degrees": {"H–Hf–H": [22, 58, 81], "H–Hf–S": [100, 101, 102]}, "zero_point_energy_eV": 0.804, "harmonic_wavenumbers_cm⁻¹": "193 251 322 384 446 512 733 762 1335 1853 2629 3556", "atoms_Å": "Hf 0.000 0.000 0.000; H 1.053 0.820 -1.199; H -1.413 1.194 -0.933; H -0.739 1.442 -1.282; S 0.379 1.269 1.909; H -0.934 1.077 2.195"}}, {"species": "HfH3(SH)⁻", "spin": "doublet", "⟨S²⟩_in_ωB97M-V": 0.75, "starts_relaxed": {"by the learned potential": 24, "by DFT": 8}, "in_ωB97X-D3(BJ)": {"parts": [{"part": "Hf", "count": 1, "Hirshfeld_charge_e": 0.14, "Hirshfeld_spin": 0.85}, {"part": "H", "count": 3, "distances_Å": {"Hf–H": 1.927}, "Hirshfeld_charge_e": -0.26, "Hirshfeld_spin": 0.02}, {"part": "SH", "count": 1, "distances_Å": {"Hf–S": 2.477}, "Hirshfeld_charge_e": -0.36, "Hirshfeld_spin": 0.08}], "angles_degrees": {"H–Hf–H": [100, 122], "H–Hf–S": [105, 128]}, "zero_point_energy_eV": 0.627, "harmonic_wavenumbers_cm⁻¹": "224 226 282 366 381 474 542 569 1457 1468 1550 2571", "atoms_Å": "Hf 0.000 0.000 0.000; H -0.009 -1.253 -1.465; H -1.768 0.736 -0.187; H 1.577 1.010 -0.442; S 0.223 -0.477 2.421; H 0.131 0.850 2.686"}}], "notes_on_the_results": {"doubts": ["The triplet of HfH3⁻ lies too close to its singlet to be sure of its spin.", "In the reference determinant of CCSD(T), HfH3⁻ is a mixture of spins (⟨S²⟩ is 0.38, against 0.00 for a pure singlet), which makes CCSD(T) less sure."]}, "run_times": ["ωB97X-D3(BJ) relaxations of a neutral species, with its vibrations, and its single points in four functionals and with spin–orbit coupling, and its ions at that structure, its Hartree–Fock orbitals and its dipole in small fields, in PySCF, 5 runs (1 to 6 atoms): 6 to 365 s each on 4 vCPUs (AMD EPYC).", "CCSD(T) in a quadruple-zeta basis, in PySCF, 6 runs (5 to 6 atoms): 48 to 203 s each on 8 vCPUs (AMD EPYC, Intel Xeon).", "search over the ions' shapes, conformers and spins, with the learned potential OrbMol-v2, 3 runs (4 to 6 atoms): 20 to 30 s each on 4 vCPUs (AMD EPYC, Intel Xeon).", "ωB97X-D3(BJ) relaxations of a cation, with its vibrations, and its single points in four functionals and with spin–orbit coupling, in PySCF, 5 runs (1 to 6 atoms): 4 to 333 s each on 4 vCPUs (AMD EPYC).", "ωB97X-D3(BJ) relaxations of an anion, with its vibrations, and its single points in four functionals and with spin–orbit coupling, in PySCF, 5 runs (1 to 6 atoms): 4 to 524 s each on 4 vCPUs (AMD EPYC).", "ωB97X-D3(BJ) relaxations of a cation, with a single point in ωB97M-V, in PySCF (6 atoms): 30 s on 4 vCPUs (AMD EPYC).", "search over shapes, conformers and spins, with the learned potential OrbMol-v2 (5 atoms): 15 s on 4 vCPUs (AMD EPYC).", "CCSD(T) in a quadruple-zeta basis, in PySCF, 9 runs (1 to 4 atoms): 4 to 101 s each on 4 vCPUs (AMD EPYC)."]}